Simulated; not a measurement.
{"formula": "LiSr2InBr6", "space_group": "R3", "property": "electric field gradients and quadrupole couplings", "method": {"name": "r²SCAN+rVV10", "program": "dft", "known_error": "In our tests on 74 crystals, 83 quadrupole couplings of various elements lay typically 10% from the measured ones, and within 25% four times in five, though small ones can be far off."}, "notes": ["The gradients are for atoms at rest. Vzz is the tensor's principal value of largest size. A coupling is the size of eQVzz/h, for the isotope's tabulated quadrupole moment Q (Stone, IAEA, INDC(NDS)-0833, 2021). A site's number counts its element's sites in the structure's order.", "Spin–orbit coupling is left out, which can move the gradients at and beside In. In our tests it moved some heavy elements' by next to nothing, and Bi's in Bi₂Se₃ by over half.", "The remaining notes are on the crystal's structure and ground state.", "The gap of a halide in r²SCAN+rVV10 is typically 25 to 35% too narrow, by our tests."], "values": {"sites": {"Li": {"Vzz_1e21_V_per_m2": 0.006, "asymmetry": 0.0, "isotope": "7Li", "quadrupole_coupling_size_MHz": 0.006, "highest_NQR_line_MHz": 0.003}, "Sr1": {"Vzz_1e21_V_per_m2": -0.36, "asymmetry": 0.0, "isotope": "87Sr", "quadrupole_coupling_size_MHz": 2.65, "highest_NQR_line_MHz": 0.442}, "Sr2": {"Vzz_1e21_V_per_m2": 1.68, "asymmetry": 0.0, "isotope": "87Sr", "quadrupole_coupling_size_MHz": 12.4, "highest_NQR_line_MHz": 2.07}, "In": {"Vzz_1e21_V_per_m2": 1.62, "asymmetry": 0.0, "isotope": "115In", "quadrupole_coupling_size_MHz": 30.3, "highest_NQR_line_MHz": 5.05}, "Br1": {"Vzz_1e21_V_per_m2": -6.42, "asymmetry": 0.24, "Vzz_axis": "at 87° to its shortest bond (to Li)", "isotope": "79Br", "quadrupole_coupling_size_MHz": 47.9, "highest_NQR_line_MHz": 24.2}, "Br2": {"Vzz_1e21_V_per_m2": -6.14, "asymmetry": 0.47, "Vzz_axis": "at 51° to its shortest bond (to Li)", "isotope": "79Br", "quadrupole_coupling_size_MHz": 45.8, "highest_NQR_line_MHz": 23.8}}}, "structure": {"cell": {"a": 7.565, "c": 20.488}, "sites": [["Li", "3a", 0, 0, 0], ["Sr", "3a", 0, 0, 0.1948], ["Sr", "3a", 0, 0, 0.6811], ["In", "3a", 0, 0, 0.4865], ["Br", "9b", 0.0258, 0.3497, 0.5983], ["Br", "9b", 0.0555, 0.6891, 0.7563]], "relaxed_in": "r²SCAN+rVV10", "starting_structure": "a calculated one from the Alexandria database"}, "ground_state": {"method": "r²SCAN+rVV10", "program": "dft", "energy_above_hull_meV_per_atom": 81, "magnetic_order": "none"}, "notes_on_the_results": {"notes": ["By Löwdin's projections, Br1's p orbital along the axis of Vzz holds 1.86 electrons, and the two across it 1.82 each on average; Br2's p orbital along the axis of Vzz holds 1.87 electrons, and the two across it 1.80 each on average. These counts move charge from anions to cations, so they compare only between sites with like neighbours, and to about 0.03 electron. In our tests an imbalance of under 0.2 electron followed the gradient poorly."]}, "run_times": {"this_property": ["r²SCAN+rVV10 single point with electric field gradients (10 atoms, 5×5×5 k-mesh): 65 s on 4 vCPUs (Intel Xeon).", "r²SCAN+rVV10 single point (10 atoms, 5×5×5 k-mesh): 62 s on 4 vCPUs (Intel Xeon).", "Together these used 8.5 vCPU-minutes."]}}